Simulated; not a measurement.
{"formula": "AgNiGaF6", "space_group": "P-31c", "property": "band gap", "method": {"name": "HSE06, without phonons or spin–orbit coupling", "program": "dft", "known_error": "In our tests on 44 magnetic insulators of 3d metals, HSE06 missed the measured gap, mostly an edge of absorption, by 0.7 eV on average, and was usually too wide."}, "notes": ["Excitations within a partly filled d shell can absorb light far below this gap.", "The remaining notes are on the crystal's structure and ground state.", "r²SCAN+U can choose the wrong magnetic order, or give one to a crystal that really has none."], "caution": "The crystal's structure or ground state is in some doubt; see the notes after the results.", "values": {"band_gap_eV": 4.32, "gap_type": "direct", "valence_top_at": "Γ", "conduction_bottom_at": "Γ", "least_direct_gap_eV": 4.32, "sizes_of_the_largest_moments_within_atomic_spheres_μB": {"Ni": 1.76}}, "structure": {"cell": {"a": 5.203, "c": 10.364}, "sites": [["Ag", "2b", 0, 0, 0], ["Ni", "2c", "1/3", "2/3", 0.25], ["Ga", "2d", "2/3", "1/3", 0.25], ["F", "12i", 0.0159, 0.3779, 0.6484]], "relaxed_in": "r²SCAN+U (U = 2.4 eV on Ni)", "starting_structure": "a calculated one from the Alexandria database"}, "ground_state": {"method": "r²SCAN+U", "program": "dft", "energy_above_hull_meV_per_atom": 24, "band_gap_eV": 2.74, "magnetic_order": "ferromagnetic", "kind_of_order_is_decided_in_this_method": false}, "notes_on_the_results": {"notes": ["Both edges belong to the majority spin.", "The remaining notes are on the crystal's structure and ground state.", "The magnetic order is undecided, since the lowest states are too close to rank with confidence."]}, "run_times": {"this_property": ["HSE06 single point with band energies (18 atoms, 32 k-points, bands at 2 k-points, spin-polarised): 56 s on 16 vCPUs (AMD EPYC)."]}}